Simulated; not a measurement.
{"film": "amorphous Ga–Zn oxide (Ga:Zn = 1:1)", "defect": "one H in an oxygen vacancy", "method": "Plane-wave PAW DFT in VASP 6.6.1, with the potentials In_d, Ga_d_GW, Zn, O and H, at 450 eV, in a periodic amorphous cell of about 72 metal atoms, made self-consistent at the one k-point (¼, ¼, ¼). Each run begins with a rough one in PBEsol, which in a charged cell gives a BRMIX warning, as it starts from neutral atoms. Every run is a single point at a structure that r²SCAN relaxed in our DFT code, in a cell that a learned potential had quenched. A defect's structure is a minimum from a search about one site. It needn't be the lowest there, nor its charge the stable one. The cell has one defect for about 100 O, and a uniform background cancels any charge. Its O are matched to the perfect film's by the least movement, which also names any vacant site, and a distance from the defect is from the nearest of that site and its H. r²SCAN and LAK are meta-GGAs, and HSE06 is a screened hybrid. A shift is a core electron's binding energy, as XPS sees it, less its element's mean in the perfect cell. An initial-state shift has no hole, and is that of the depth of r²SCAN's 1s level, for the metals too. A shift with the hole comes from the cost in total energy of taking an electron from one atom's O 1s, In 3d, Ga 2p or Zn 2p shell and out of the cell, while the valence electrons relax, without spin, and the atoms and the other core electrons are held. That cost less the 1s level's depth is set against its mean over eight O, or two atoms of that metal, drawn at random from the perfect cell, and the difference is added to the initial-state shift. A defect's cell is aligned with the perfect one on the levels of the half of the atoms that lie furthest from the defect. The atoms described are any hydroxyl's O, the nearest metal to any H on metal and, where electrons are trapped, the nearby metal or pair of metals whose spheres gain most s electrons in r²SCAN. Beside an H, those must also match the metals that hold the electrons in our DFT code. If that leaves no O or no metal, the most changed one is added, which is that within 4 Å whose 1s level the defect moves most, up or down. In, Ga and Zn count as bonded to O within 2.65, 2.35 and 2.5 Å, and to H within 2.45, 2.2 and 2.25, and H to O within 1.3.", "film's_making": "The film is modelled by 8 cubic, periodic and stoichiometric cells of 162 atoms, with no surface and no hydrogen of their own. A learned potential cooled each from a melt, at 10 K/ps from 1,900 to 700 K, at no pressure. r²SCAN relaxed the cells to zero pressure, though a cube keeps a shear stress of about 1 GPa, and aged them: it put a vacancy (neutral, and +2) or a proton at each O, or a hydride beside each metal atom, relaxed, undid that and relaxed again, and kept any form that was over 0.04 eV lower with no O–O or metal–metal bond. A wider search can still find lower ones. A sputtered or ALD film isn't made so, and its structure may differ.", "known_errors": "An initial-state shift can have the wrong sign beside a defect: in our first 450 or so defects, r²SCAN's hole added 0.4 to 1.0 eV at a hydroxyl, and took 0.3 to 1.0 eV from a metal with trapped electrons, 0.2 ± 0.1 from a hydride's metal and 0.1 ± 0.2 from an O beside a vacancy. Beside a charged defect that was alone, with no free carriers, the shifts would be roughly 0.2 eV higher for each positive charge and lower for each negative one, which can be 100% of them, and that isn't added. The few drawn atoms leave the zero of the shifts with a hole unsure by about 0.04 eV, or 8% of a shift of 0.5 eV. In five defects' cells, a cutoff of 600 eV or four k-points moved r²SCAN's shifts by at most 0.01 eV, or 2% of their mean size. Between gases, such shifts were within about 5% of those of PySCF with all electrons, though each metal had only two or three gases. No larger cell was tried, and no second code has repeated a film.", "lab_check": "Against hydroxyls' measured O 1s shifts in eight crystalline hydroxides and oxyhydroxides, r²SCAN's were 14% (0.16 eV) off on average, mostly too small, which passes our bar of 25%. LAK's and HSE06's were 12% off. In amorphous InGaZnO₄, ZnGa₂O₄ and ZnAl₂O₄, seven separations of O 1s from a metal's line, less the same in that metal's own oxide, were 92% (0.23 eV) off in r²SCAN, which misses that bar, though the sources themselves scatter by 0.1 to 0.3 eV. The shifts of metal–metal bonds in GaSe and InSe had the right sign and were 33% too small, but are too few for a test. No shift at a vacancy or a hydride was checked.", "series": "XPS shifts: single H atoms in oxygen vacancies in amorphous Ga–Zn oxide (Ga:Zn = 1:1)", "cell": {"name": "cell 2, site 98, from a later search", "atoms_with_no_defect": "Ga36 Zn36 O90", "side_Å": 12.53, "film's_density_g/cm³": 5.17}, "charge": "−1", "hydrogen_is": "H on metal", "metals_about_the_vacant_site_in_the_perfect_film": "Ga2Zn2", "atoms_within_4_Å_of_the_defect_or_described_below,_by_their_numbers_in_this_cell,_xyz_in_Å": "the vacant site: -0.02 0.08 -0.45; H 161: 0.00 0.00 0.00; Ga 35: 1.64 -0.08 -0.13; Zn 51: -1.10 0.69 1.30; Ga 6: -1.08 -1.80 -1.22; O 75: -0.47 -0.79 -2.58; Zn 44: -0.81 1.09 -2.50; O 89: 1.92 -0.89 1.56; O 84: 2.10 1.67 -0.41; O 157: -0.06 -2.74 -0.02; Zn 63: 0.22 -2.12 1.75; O 92: 0.27 1.64 2.24; O 85: -2.58 -1.04 -0.31; Zn 60: 0.62 2.66 -1.39; O 73: -1.34 -1.03 2.26; O 112: 2.32 -1.23 -1.34; Zn 47: 1.44 -1.12 -3.09; O 118: -2.78 1.47 0.93; Zn 54: 1.34 0.31 3.04; O 83: -2.72 1.72 -1.87; O 141: 2.00 0.80 -3.32; Ga 13: -3.58 0.59 -0.59; Zn 57: -3.17 -1.76 1.48", "about_this_form": ["A wider search in r²SCAN has since found a lower form at this site and charge.", "In r²SCAN this form's highest filled level lies over the conduction edge or within 0.3 eV of it, so in a larger cell the band may take its electrons.", "Its H is bonded as at charge +1, and metals nearby trap the two further electrons. Except in Ga-rich films with no In, such forms nearly always lie over their site's form at +1 in HSE06, even with the Fermi level at the conduction edge."], "atoms": [{"line": "O 1s of atom 141", "is": "the most changed O within 4 Å", "neighbours_(and_how_many_O_each_metal_has)": "Ga at 1.81 Å (4 O), Zn at 1.92 Å (4 O), Zn at 2.01 Å (4 O)", "from_the_defect_Å": 3.58, "in_the_perfect_film": "Ga at 1.83 Å (4 O), Zn at 1.99 Å (4 O), Zn at 2.07 Å (4 O), Zn at 2.20 Å (4 O)", "moved_from_there_Å": 0.43, "initial-state_shift_in_r²SCAN_eV": -0.45, "of_which_the_change_from_the_perfect_film_eV": -0.72, "shift_with_the_hole_eV": {"r²SCAN": -0.62, "LAK": -0.65, "HSE06": -0.67}}, {"line": "Ga 2p of atom 35", "is": "the nearest metal to an H on metal", "neighbours": "O at 1.80, 1.83 and 1.89 Å; H at 1.65 Å; nearest metal Zn at 3.11 Å", "from_the_defect_Å": 1.65, "in_the_perfect_film": "O at 1.80, 1.85, 1.86 and 1.90 Å; nearest metal Zn at 2.66 Å", "moved_from_there_Å": 0.24, "initial-state_shift_in_r²SCAN_eV": 0.02, "of_which_the_change_from_the_perfect_film_eV": 0.21, "shift_with_the_hole_eV": {"r²SCAN": -0.18, "LAK": -0.21, "HSE06": -0.21}}, {"line": "Zn 2p of atom 60", "is": "a metal with a share of the trapped electrons", "neighbours": "O at 2.03, 2.09 and 2.36 Å; nearest metal Zn at 2.40 Å", "from_the_defect_Å": 2.82, "in_the_perfect_film": "O at 1.88, 1.99, 2.07 and 2.07 Å; nearest metal Ga at 2.66 Å", "moved_from_there_Å": 0.9, "s_electrons_gained_in_r²SCAN": 0.14, "initial-state_shift_in_r²SCAN_eV": 0.69, "of_which_the_change_from_the_perfect_film_eV": 0.41, "shift_with_the_hole_eV": {"r²SCAN": -0.18, "LAK": -0.19, "HSE06": -0.28}}, {"line": "Zn 2p of atom 44", "is": "a metal with a share of the trapped electrons", "neighbours": "O at 1.92, 2.06 and 2.10 Å; nearest metal Zn at 2.40 Å", "from_the_defect_Å": 2.42, "in_the_perfect_film": "O at 1.87, 1.98, 2.03 and 2.11 Å; nearest metal Zn at 2.79 Å", "moved_from_there_Å": 1.15, "s_electrons_gained_in_r²SCAN": 0.09, "initial-state_shift_in_r²SCAN_eV": 0.22, "of_which_the_change_from_the_perfect_film_eV": -0.19, "shift_with_the_hole_eV": {"r²SCAN": -0.63, "LAK": -0.7, "HSE06": -0.72}}], "other_atoms_within_4_Å": {"columns": "the atom (and its neighbours), its distance from the defect in Å, its initial-state shift in r²SCAN, and the change in that from the perfect film, in eV", "rows": ["Zn 51 (3 O and 1 H, was 4 O) 1.84 0.14 0.68", "Ga 6 (4 O, was 5 O) 2.29 -0.29 0.05", "O 75 (GaZn2) 2.35 -0.50 -0.08", "O 89 (Ga2Zn2) 2.63 0.48 -0.10", "O 84 (Ga2Zn) 2.65 -0.12 0.09", "O 157 (GaZn2) 2.74 -0.26 0.13", "Zn 63 (4 O) 2.76 0.02 0.05", "O 92 (GaZn2) 2.79 -0.37 0.11", "O 85 (Ga2Zn2) 2.80 0.18 0.05", "O 73 (Zn4) 2.82 -0.26 0.06", "O 112 (GaZn2) 2.82 -0.67 -0.07", "Zn 47 (4 O) 3.24 -0.43 -0.29", "O 118 (Ga2Zn) 3.28 -0.28 0.00", "Zn 54 (4 O) 3.34 0.02 -0.02", "O 83 (Ga2Zn2) 3.46 0.21 -0.39", "Ga 13 (5 O) 3.60 0.04 -0.10", "Zn 57 (5 O) 3.91 0.16 0.03"]}, "initial-state_shifts_in_r²SCAN_of_the_cell's_89_O": {"mean_change_from_the_perfect_film_of_the_11_within_4_Å_eV": -0.09, "greatest_eV": {"here": 0.86, "at_the_same_sites_in_the_perfect_film": 0.87}, "number_over_+0.8_eV": {"here": 1, "at_the_same_sites_in_the_perfect_film": 2}}, "rough_addition_to_the_shifts_beside_the_defect_if_it_were_alone,_with_no_background_or_free_carriers,_as_a_point_charge_in_the_film's_calculated_static_permittivity_eV": -0.25, "mean_seconds_for_one_hole_on_16_vCPUs,_with_the_last_two_starting_from_r²SCAN's_orbitals": {"the start in PBEsol": 218, "r²SCAN": 282, "LAK": 302, "HSE06": 2514}, "run_times": ["r²SCAN ground state, with core levels and field gradients, in VASP, 2 runs (162 atoms): 400 to 539 s each on 16 vCPUs (Intel Xeon).", "single points with a core hole in r²SCAN, then LAK, then HSE06, in VASP, 4 runs (162 atoms): 2,381 to 3,944 s each on 16 vCPUs (AMD EPYC).", "LAK ground state, with core levels and field gradients, in VASP (162 atoms): 671 s on 16 vCPUs (AMD EPYC).", "HSE06 ground state, with core levels and field gradients, in VASP (162 atoms): 2,974 s on 16 vCPUs (AMD EPYC)."]}